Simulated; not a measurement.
{"formula": "GaSb", "space_group": "F-43m", "property": "the elastic constants, and the bulk, shear and Young's moduli", "method": {"name": "small strains, starting from the crystal as relaxed in PBE+D3", "program": "our DFT code", "run_in": "PBE+D3", "as_run": ["Our DFT code strained the relaxed crystal, in PBE+D3."], "in_general": "The cell is strained slightly along each independent direction, its atoms are relaxed, and the elastic constants are read from the stresses, in the ground state's own method and magnetic order. The moduli are Hill's means for a dense polycrystal at 0 K. They say how a perfect crystal gives at first, and nothing of when it yields or breaks. Our DFT code, VASP or ABINIT gives the forces and stresses, and our own scripts fit the constants to them. Outside our DFT code they also relax the atoms, and they correct VASP's stress for its cutoff."}, "notes": ["Our DFT code strained the relaxed crystal, in PBE+D3."], "structure": {"cell": {"a": 6.129}, "sites": [["Ga", "4a", 0, 0, 0], ["Sb", "4c", 0.25, 0.25, 0.25]], "relaxed_in": "PBE+D3", "starting_structure": "a calculated one from the Materials Project"}, "values": {"bulk_modulus_in_GPa": 50, "shear_modulus_in_GPa": 31, "Young's_modulus_in_GPa": 77}, "notes_on_the_results": {"notes": ["Elastic constants in GPa (atoms relaxed under strains of about 2%): C₁₁ = 78.7, C₁₂ = 36.4, C₄₄ = 39.5.", "A polycrystal, by Hill's mean: bulk modulus 50.5 GPa, shear modulus 30.7 GPa, Young's modulus 76.6 GPa, Poisson's ratio 0.25."]}, "run_times": {"this_calculation": ["Our DFT code, PBE+D3 relaxation in a fixed cell for the elastic constants, 2 runs (2 atoms, 19×19×19 k-mesh, 3 steps): 15 to 19 s each on 16 vCPUs (Intel Xeon)."]}}